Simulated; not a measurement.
{"formula": "Sr2AlIrO6", "space_group": "Fm-3m", "property": "magnetic ordering temperature, exchange couplings and magnons", "method": {"name": "r²SCAN linear response, with a classical Monte Carlo", "program": "The DFT code and UppASD 6.0.2"}, "notes": ["These values belong to the calculated collinear order, which may well not be the real one, and another order would have others.", "The spins are turned slightly, with all the electrons free to relax, and the energy is mapped on E = −Σ J e·e over pairs of unit vectors, so a positive J favours parallel spins.", "The model leaves out anisotropy, which can hold a collinear order against a small gain.", "The Curie–Weiss temperature is much rougher than an ordering temperature, and can have the wrong sign where couplings compete.", "A coupling's neighbours are the number of such pairs that an atom of its first site has, on average.", "The values leave out spin–orbit coupling.", "The remaining notes are on the crystal's structure and ground state.", "Without a U, r²SCAN can turn an insulating oxide or halide with moments into a metal.", "The magnetic orders were compared without spin–orbit coupling, which is strong on Ir, and can change which is lowest.", "r²SCAN can give a metal moments that are too large, or that the real one lacks, and can choose the wrong order."], "caution": "Some of these results are doubtful; see the notes after them.", "values": {"neel_temperature_K": null, "mean_field_temperature_K": null, "curie_weiss_temperature_K": -2.0, "model_keeps_the_order": false, "magnon_bandwidth_meV": null, "mean_spins_with_what_they_induce_μB": {"Ir": 1.7}, "chief_couplings": [{"pair": "Ir–Ir", "distance_Å": 5.45, "neighbours": 6, "spins": "parallel", "J_meV": 5.73}, {"pair": "Ir–Ir", "distance_Å": 5.45, "neighbours": 6, "spins": "opposed", "J_meV": 0.69}, {"pair": "Ir–Ir", "distance_Å": 7.71, "neighbours": 6, "spins": "opposed", "J_meV": -4.1}, {"pair": "Ir–Ir", "distance_Å": 9.44, "neighbours": 18, "spins": "67% opposed", "J_meV": 0.08}, {"pair": "Ir–Ir", "distance_Å": 9.44, "neighbours": 6, "spins": "parallel", "J_meV": -0.08}, {"pair": "Ir–Ir", "distance_Å": 10.9, "neighbours": 6, "spins": "parallel", "J_meV": -2.57}, {"pair": "Ir–Ir", "distance_Å": 10.9, "neighbours": 6, "spins": "parallel", "J_meV": 0.06}, {"pair": "Ir–Ir", "distance_Å": 12.19, "neighbours": 12, "spins": "opposed", "J_meV": -0.65}, {"pair": "Ir–Ir", "distance_Å": 12.19, "neighbours": 12, "spins": "parallel", "J_meV": 0.27}, {"pair": "Ir–Ir", "distance_Å": 16.35, "neighbours": 6, "spins": "parallel", "J_meV": 0.92}, {"pair": "Ir–Ir", "distance_Å": 16.35, "neighbours": 30, "spins": "60% opposed", "J_meV": -0.01}, {"pair": "Ir–Ir", "distance_Å": 17.23, "neighbours": 12, "spins": "opposed", "J_meV": 0.4}, {"pair": "Ir–Ir", "distance_Å": 17.23, "neighbours": 12, "spins": "opposed", "J_meV": -0.03}]}, "structure": {"cell": {"a": 7.707}, "sites": [["Sr", "8c", 0.25, 0.25, 0.25], ["Al", "4a", 0, 0, 0], ["Ir", "4b", 0.5, 0.5, 0.5], ["O", "24e", 0.2456, 0, 0]], "relaxed_in": "r²SCAN", "starting_structure": "a calculated one from the Alexandria database"}, "ground_state": {"method": "r²SCAN", "program": "dft", "energy_above_hull_meV_per_atom": 0, "magnetic_order": "antiferromagnetic"}, "notes_on_the_results": {"notes": ["With all its spins parallel, the crystal lies 24 meV per spin above this order in r²SCAN, which is far more than in the model. So its spins don't follow the model, and none of these values can be relied on.", "An oxide or a halide without a gap is often a false metal, whose couplings can be far from the real crystal's.", "In this calculation it is a metal. The moment on O (0.12 μB) counts as induced, and not as a spin. Induced moments are by Hirshfeld's partitioning.", "All of one atom's couplings add up to: Ir +50.4 meV. In such a sum each counts as positive where it favours this order. The model fades them out between 12 and 24 Å, and each sum is of the faded ones, though the chief couplings are given whole. Pairs that the crystal's symmetry relates have different couplings in this order, which no Heisenberg model on a rigid lattice would give. The couplings are therefore averaged for all but the magnons, and then add up to: Ir +6.20 meV. In the model, parallel spins lie 3.4 meV per spin above this order, with the structure held.", "Cooled in UppASD, the model ends in a spiral or canted state, 10 meV per spin below this order. That gain is 76.8% of the cooled state's energy. In that state the Ir–Ir pairs at 7.71 Å that are opposed in this order have a mean cosine of −0.31, and the Ir–Ir pairs at 10.90 Å that are parallel in this order have a mean cosine of +0.09.", "In a classical Monte Carlo (UppASD) the cooled state orders at 64 K, against 98 K in mean field. Since that state isn't the collinear order that was calculated, neither of its temperatures is given as a value. Couplings from small turns may not hold so far from the calculated order, so they suggest only that turning some spins would lower it.", "The response is on a k-mesh of 500 points, with a smearing of 0.1 eV.", "A metal's distant couplings converge slowly. In our test on 142 metals of up to 16 atoms, by the force theorem, a k-mesh 1.5 times as fine, with the couplings faded out by 36 Å, changed the mean-field temperature by a median 1%. It changed those stiffnesses and magnon speeds that we would give as values by a median 3%, and one in ten by over 14%, and it reversed the order's stability against small turns in 9 of the metals.", "The remaining notes are on the crystal's structure and ground state.", "The Ir ions lie on a symmetry axis and, by a rough count from the net moment, may have their d level partly filled. Uniform strains that split it led to no clearly lower state, but no run started from a Jahn–Teller distortion that alternates from ion to ion. So r²SCAN could have missed a gap that needs such a distortion, or an order of the orbitals or charges.", "By the formula's charges, its Ir has four 5d electrons, and in an octahedron spin–orbit coupling usually leaves such an ion with no moment (J = 0). So the real crystal may well have no moments on Ir, and no order of them. In our tests K₂OsBr₆ and Ba₂YIrO₆ kept their moments even with the coupling, though both are really non-magnetic (Warzanowski et al., doi:10.1103/PhysRevB.108.125120, 2023; and Hammerath et al., arXiv:1707.06027, 2017)."]}, "run_times": {"this_property": ["r²SCAN single point (20 atoms, 64 k-points, spin-polarised, light settings): 8 s on 4 vCPUs (AMD EPYC).", "r²SCAN single point with exchange couplings (20 atoms, 500 k-points, spin-polarised): 15 min on 8 vCPUs (Intel Xeon).", "UppASD, classical Heisenberg Monte Carlo temperature scan with the model's ground state and spin waves (2 spins and 530 couplings per cell, supercells of some thousands of spins): 6.6 min on 2 vCPUs (AMD EPYC).", "Together these used 2.3 vCPU-hours."]}}